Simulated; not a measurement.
{"formula": "CsPbI3", "space_group": "Pnma", "property": "relaxed structure and ground state", "method": {"name": "rev-vdW-DF2", "program": "VASP 6.6.1", "in_general": "The crystal is relaxed with density functional theory in VASP, a plane-wave PAW code, using rev-vdW-DF2, a nonlocal van der Waals functional, with spin. DFT starts from a learned potential's guess (PET-MAD or PET-OMat) where that lies near the starting structure, and from the starting structure too where the guess goes far. A few collinear magnetic orders are tried wherever a moment survives, and the relaxation keeps the starting symmetry unless such an order lowers it. All this is at 0 K, for perfectly ordered crystals, without zero-point energy, spin–orbit coupling or a Hubbard U. VASP gives the energies, forces and stresses, and our own optimiser moves the atoms and the cell, with the stress corrected for the finite cutoff.", "caveats": ["Spin–orbit coupling, which is left out, may narrow this gap. In our tests on 186 insulators with lead, pooled over methods from PBE and r²SCAN to hybrids and G₀W₀, it took 0.3 eV off the gap in the median, and up to 1.4.", "Two forms have this group. This is the black perovskite, and the yellow form is calculated apart."]}, "values": {"volume_Å3_per_atom": 46.88, "density_g_per_cm3": 5.11, "formation_energy_eV_per_atom": -1.029, "band_gap_eV": 1.82, "least_direct_gap_eV": 1.82, "magnetic_order": "none"}, "structure": {"cell": {"a": 9.138, "b": 12.505, "c": 8.204}, "sites": [["Cs", "4c", 0.0952, 0.25, 0.4561], ["Pb", "4a", 0, 0, 0], ["I", "4c", 0.4962, 0.25, 0.5874], ["I", "8d", 0.1874, 0.5411, 0.6731]], "relaxed_in": "rev-vdW-DF2", "starting_structure": "a measured one from the Crystallography Open Database", "before_relaxation": {"space_group": "Pnma", "cell": {"a": 8.864, "b": 12.484, "c": 8.578}, "sites": [["Cs", "4c", 0.0616, 0.25, 0.4799], ["Pb", "4a", 0, 0, 0], ["I", "4c", 0.497, 0.25, 0.5646], ["I", "8d", 0.1987, 0.5327, 0.6955]]}}, "measured": ["Measured at 295 K: a = 8.864 Å, b = 12.484 Å and c = 8.578 Å (Straus et al., Journal of the American Chemical Society, 2019; COD 4127359). The relaxed volume is 1.2% smaller. In the measured cell, the relaxed fractional coordinates put the farthest atom 0.36 Å from its measured place."], "notes_on_the_results": {"notes": ["Relaxed CsPbI₃: space group Pnma, 20 atoms in the primitive cell, 46.88 Å³ per atom, 5.11 g/cm³", "Neighbours: Cs has 9 I at 3.82 to 4.55 Å. Pb has 6 I (2 at 3.21, 2 at 3.22 and 2 at 3.23 Å) [PbI₆ octahedron, angles 85 to 95°]. I1 has 2 Pb at 3.21 Å (154° apart) and 3 Cs (1 at 3.82, 1 at 3.85 and 1 at 4.55 Å). I2 has 2 Pb at 3.22 and 3.23 Å (144° apart) and 3 Cs (1 at 3.82, 1 at 4.02 and 1 at 4.14 Å).", "DFT ends in this structure both from the starting structure and from a learned potential's guess.", "Formation energy: −1.029 eV per atom, from bcc Cs (space group Im-3m), fcc Pb (space group Fm-3m) and solid I₂ (space group Cmce).", "Magnetism: no moments survive from a start with parallel spins.", "Band gap (rev-vdW-DF2): 1.82 eV, direct, at Γ. Spin–orbit coupling, which is left out, may narrow this gap. In our tests on 186 insulators with lead, pooled over methods from PBE and r²SCAN to hybrids and G₀W₀, it took 0.3 eV off the gap in the median, and up to 1.4."]}, "run_times": {"this_calculation": ["VASP, rev-vdW-DF2 single point, 2 runs (20 atoms, 8 k-points, spin-polarised, light settings): 2.0 to 4.7 min each on 32 vCPUs (AMD EPYC).", "The learned potential PET-OMat, finite-difference Hessian to precondition DFT's relaxation, 3 runs (20 atoms): 7 to 8 s each on 4 vCPUs (Intel Xeon), summing to 22 s.", "VASP, rev-vdW-DF2 relaxation, 3 runs (20 atoms): from 5.0 min (8 k-points, 5 steps) to 10 min (4 k-points, 7 steps) on 32 vCPUs, summing to 20 min.", "VASP, rev-vdW-DF2 single point with band energies (20 atoms, 12 k-points, bands at 51 k-points): 6.4 min on 32 vCPUs (AMD EPYC).", "Together these used 18 vCPU-hours."]}}